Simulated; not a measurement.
{"formula": "Sr2Zn2As3", "space_group": "C2/m", "property": "Seebeck coefficient against doping and temperature", "of": {"carriers": "electrons"}, "method": {"name": "Boltzmann equation at a constant relaxation time, on HSE06's bands with spin–orbit coupling, as our own script fitted them to its levels and r²SCAN's", "program": "The DFT code and BoltzTraP2 26.3.1", "known_error": "In our tests on 16 doped crystals with gaps under 1 eV in r²SCAN, it missed 66 measured coefficients by 20 μV/K in the median, and nine in ten by under 70. Our checks add no k-points between the lines that a note describes, so a value can occasionally be off by several times what they show, above all where many bands cross near an edge, as in a supercell."}, "notes": ["Each mass is that of one parabolic band with as many electrons and the same conductivity or Seebeck coefficient. Those are of the electrons alone, and count the undoped crystal's own among them.", "The values without an axis are for grains of all orientations side by side. In so low a symmetry the axes are the conductivity's principal ones, which are found anew at each doping and temperature.", "While one sign of carrier conducts, the coefficient depends on how the relaxation time changes with energy, and not on its length. The second set of values has scattering in proportion to the density of states, which in doped crystals missed measurements by more, nearly always falling short, and sometimes had the wrong sign.", "The highest power factor is sought among the dopings of 10¹⁷ to 10²¹ per cm³ that give the coefficient the carriers' own sign, and leave the Fermi level within 0.5 eV of the gap.", "Doping only moves the Fermi level in the static crystal's bands, which is crude at 10²¹ per cm³. Phonon drag and polarons are left out, and whether the crystal can be so doped or so heated isn't calculated."], "caution": "Some of these results are doubtful; see the notes after them.", "structure": {"cell": {"a": 16.28, "b": 4.28, "c": 11.967, "beta": 126.31}, "sites": [["Sr", "4i", 0.1069, 0, 0.4505], ["Sr", "4i", 0.2337, 0, 0.8369], ["Zn", "4i", 0.0879, 0, 0.1493], ["Zn", "4i", 0.4618, 0, 0.187], ["As", "4i", 0.109, 0, 0.9563], ["As", "4i", 0.3498, 0, 0.7059], ["As", "4i", 0.4252, 0, 0.3751]], "relaxed_in": "r²SCAN", "starting_structure": "a measured one from the Crystallography Open Database"}, "values": {"net_doping_per_cm3": [1e+18, 1e+19, 1e+20, 1e+21], "seebeck_coefficient_microvolt_per_K": {"300 K": [-398, -216, -91, -8], "600 K": [-508, -324, -152, -24], "900 K": [-150, -358, -194, -46]}, "seebeck_coefficient_with_scattering_by_density_of_states_microvolt_per_K": {"300 K": [-312, -129, -26, -1], "600 K": [-419, -231, -75, 6], "900 K": [-160, -281, -120, 2]}, "seebeck_coefficient_by_axis_microvolt_per_K": {"best conducting": {"300 K": [-408, -226, -98, -12], "600 K": [-518, -338, -166, -27], "900 K": [-90, -366, -208, -47]}, "second": {"300 K": [-393, -209, -80, 2], "600 K": [-495, -308, -133, -18], "900 K": [-217, -345, -174, -47]}, "third": {"300 K": [-374, -196, -95, 8], "600 K": [-504, -315, -146, -12], "900 K": [-373, -361, -181, -39]}}, "conductivity_over_relaxation_time_1e18_per_ohm_m_s": {"300 K": [0.11, 1.0, 7.6, 28], "600 K": [0.08, 0.77, 6.4, 27], "900 K": [0.19, 0.61, 5.2, 26]}, "conductivity_over_relaxation_time_by_axis_1e18_per_ohm_m_s": {"best conducting": {"300 K": [0.16, 1.5, 12, 62], "600 K": [0.12, 1.2, 11, 58], "900 K": [0.34, 1.0, 9.1, 52]}, "second": {"300 K": [0.14, 1.3, 8.7, 18], "600 K": [0.092, 0.88, 6.8, 19], "900 K": [0.18, 0.64, 5.2, 19]}, "third": {"300 K": [0.036, 0.32, 2.0, 4.1], "600 K": [0.023, 0.22, 1.7, 4.7], "900 K": [0.038, 0.16, 1.4, 5.0]}}, "undoped_seebeck_coefficient_microvolt_per_K": {"300 K": -274, "600 K": -68, "900 K": -4}, "undoped_seebeck_coefficient_with_scattering_by_density_of_states_microvolt_per_K": {"300 K": -798, "600 K": -225, "900 K": -42}, "undoped_seebeck_coefficient_by_axis_microvolt_per_K": {"best conducting": {"300 K": -9, "600 K": 50, "900 K": 63}, "second": {"300 K": -559, "600 K": -210, "900 K": -90}, "third": {"300 K": -890, "600 K": -463, "900 K": -307}}, "undoped_conductivity_over_relaxation_time_1e18_per_ohm_m_s": {"300 K": 1e-05, "600 K": 0.013, "900 K": 0.17}, "undoped_conductivity_over_relaxation_time_by_axis_1e18_per_ohm_m_s": {"best conducting": {"300 K": 1.7e-05, "600 K": 0.024, "900 K": 0.34}, "second": {"300 K": 1.1e-05, "600 K": 0.013, "900 K": 0.16}, "third": {"300 K": 2.4e-06, "600 K": 0.0025, "900 K": 0.03}}, "undoped_carriers_of_each_sign_per_cm3": {"300 K": 56000000000000.0, "600 K": 9.3e+16, "900 K": 1.5e+18}, "fermi_level_above_the_conduction_band_bottom_eV": {"300 K": [-0.05, 0.02, 0.12, 0.38], "600 K": [-0.18, -0.06, 0.09, 0.37], "900 K": [-0.28, -0.15, 0.04, 0.35]}, "conductivity_mass_in_electron_masses": {"300 K": [0.25, 0.27, 0.37, 1.0], "600 K": [0.36, 0.37, 0.44, 1.0], "900 K": [0.47, 0.48, 0.54, 1.1]}, "seebeck_mass_in_electron_masses": {"300 K": [0.48, 0.51, 0.69, null], "600 K": [0.61, 0.62, 0.67, 0.4], "900 K": [0.65, 0.65, 0.66, 0.52]}, "highest_power_factor_over_relaxation_time_1e10_W_per_m_K2_s": {"300 K": 6.4, "600 K": 15, "900 K": 20}, "doping_at_that_power_factor_per_cm3": {"300 K": 7e+19, "600 K": 9e+19, "900 K": 1e+20}, "seebeck_coefficient_at_that_power_factor_microvolt_per_K": {"300 K": -107, "600 K": -157, "900 K": -174}, "gap_of_these_bands_eV": 0.65}, "ground_state": {"method": "r²SCAN", "program": "dft", "energy_above_hull_meV_per_atom": 0, "magnetic_order": "none"}, "notes_on_the_results": {"notes": ["The bands are r²SCAN's, corrected by a fit to HSE06's own levels at 41 k-points. Near the edges the fit misses a point that is left out of it by about 5 meV, on average.", "The bands have a gap of 0.65 eV, against a gap of 0.34 eV in r²SCAN with spin–orbit coupling. HSE06 was made self-consistent on a thin k-mesh, which can widen a narrow gap by about 0.05 eV.", "Within 0.3 eV of their bottom, the conduction bands have minima at a point near k = (0.1, 0, 0.24) (2 valleys) and at the zone-boundary point k = (1, 0, 0) (one valley, 0.30 eV higher). Here k is in the reciprocal axes of the conventional cell. Valleys with a barrier of under 15 meV between them count as one. Where two bands cross, the interpolation can make the crossing look like a valley.", "The sums count the calculated bands' states within 1.2 eV of the band edges, with BoltzTraP2's limit on the Fermi function's argument (fd._FD_XMAX) set to 60. For the second set, our script finds the mean squared velocity at each energy in bins of 0.005 meV, on up to eight randomly shifted k-meshes.", "BoltzTraP2 interpolated the bands from 825 k-points that symmetry leaves distinct, and misses further points near the edges by about 1 meV. The crystal's lattice planes lie up to 9.6 Å apart, so each k-point near a band edge was put on a line of 12 across the zone, at right angles to those planes. As a check, the sums were repeated with lines of half as many, and with a Fourier series that is smoother from one line to the next, each time with other random shifts. That changes the given tables of Seebeck coefficients and conductivities by 4% or less, with a coefficient's size taken as at least 86 μV/K and at most 500. A Seebeck mass is also null where the coefficient is under 10 μV/K in size.", "The undoped crystal's own electrons and holes change the coefficient by 10 μV/K or more up to 10¹⁸ per cm³ at 600 K and up to 10¹⁹ at 900 K, and the second set's often at heavier doping and lower temperature too. Those values hang on the gap, and on giving electrons and holes the same relaxation time.", "The undoped values hang on the gap, and the coefficient above all on the assumption that electrons and holes have the same relaxation time. At 300 and 600 K they hold only for a perfect crystal, since a real one's defects can outnumber so few carriers.", "The remaining notes are on the crystal's structure and ground state.", "In r²SCAN, a gap as narrow as this crystal's is often half the real one, or less."]}, "run_times": {"this_property": ["r²SCAN+SOC single point with band energies, 14 runs (14 atoms, 81 k-points): from 26 s (bands at 11 k-points) to 2.6 min (bands at 88 k-points) on 16 vCPUs, summing to 20 min.", "Gaussian-process model of a hybrid's correction to the bands, 3 runs: 2 s each on 4 vCPUs (AMD EPYC), summing to 6 s.", "HSE06+SOC single point with band energies, 5 runs (14 atoms, 24 k-points, bands at 6 k-points, light settings): 2.1 to 2.8 min each on 32 vCPUs (AMD EPYC), summing to 12 min.", "BoltzTraP2, band interpolation and Boltzmann transport, 3 runs (14 atoms, 8 bands): from 17 s to 33 s (both of those: 825 irreducible k-points) on 4 vCPUs (AMD EPYC), summing to 77 s.", "BoltzTraP2, band interpolation and search for valleys (14 atoms, 8 bands, 303 irreducible k-points): 10 s on 4 vCPUs (AMD EPYC).", "Together these used 12 vCPU-hours."]}}